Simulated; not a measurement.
{"formula": "NaSn3SbTe5", "space_group": "R3m", "property": "Mössbauer parameters", "of": {"nucleus": "121Sb"}, "method": {"name": "r²SCAN+rVV10", "program": "dft", "known_error": "These runs use's own PAW data, which differ from the ground state's."}, "notes": ["The parameters are for atoms at rest. Velocities are for the γ ray of 37.13 keV. The coupling is eQVzz, for the ground level's tabulated quadrupole moment Q of −543 mb (Stone, IAEA, INDC(NDS)-0833, 2021).", "Spin–orbit coupling is left out, which can move the gradients at and beside Sn, Sb and Te. In our tests it moved some heavy elements' by next to nothing, and Bi's in Bi₂Se₃ by over half.", "The remaining notes are on the crystal's structure and ground state.", "Without spin–orbit coupling, a narrow gap in r²SCAN+rVV10 of a compound of Sb, Te, Hg or Tl can be too wide as well as too narrow.", "With spin–orbit coupling a gap in r²SCAN+rVV10 is usually too narrow, so it needn't be nearer the real one than the gap without."], "caution": "Some of these results are doubtful; see the notes after them.", "structure": {"cell": {"a": 4.427, "c": 56.178}, "sites": [["Na", "3a", 0, 0, 0], ["Sn", "3a", 0, 0, 0.1985], ["Sn", "3a", 0, 0, 0.3974], ["Sn", "3a", 0, 0, 0.7977], ["Sb", "3a", 0, 0, 0.5999], ["Te", "3a", 0, 0, 0.1017], ["Te", "3a", 0, 0, 0.2977], ["Te", "3a", 0, 0, 0.5021], ["Te", "3a", 0, 0, 0.7014], ["Te", "3a", 0, 0, 0.9022]], "relaxed_in": "r²SCAN+rVV10", "starting_structure": "a calculated one, made by putting other elements into a structure from the Materials Project or the Crystallography Open Database and relaxing it with the learned potential PET-OMat"}, "values": {"sites": {"Sb": {"isomer_shift_mm_per_s": -6.77, "quadrupole_coupling_mm_per_s": -0.04, "Vzz_1e21_V_per_m2": 0.091, "asymmetry": 0, "Vzz_axis": "along c"}}}, "ground_state": {"method": "r²SCAN+rVV10", "program": "dft", "energy_above_hull_meV_per_atom": 2, "magnetic_order": "none"}, "notes_on_the_results": {"notes": ["At Sb, a coarser mesh of k-points changes the quadrupole coupling by 0.01 mm/s.", "By Löwdin's projections in the DFT code, Sb's valence shell holds 1.95 s and 2.68 p electrons, of which the p orbital along the axis of Vzz holds 0.89 electrons, and the two across it 0.90 each on average. These counts move charge from anions to cations, so they compare only between sites with like neighbours, and to about 0.03 electron. In our tests an imbalance of under 0.2 electron followed the gradient poorly. In a few test crystals an s electron was worth about −19 mm/s of shift, and a p electron +1.", "The isomer shift is against InSb, from the density at the nucleus by a straight line that is fitted to the measured shifts of 16 sites. How well it ranks similar crystals hasn't been tested."]}, "run_times": {"this_property": ["r²SCAN+rVV10 single point with electric field gradients (10 atoms, 1,568 k-points): 2.7 min on 4 vCPUs (Intel Xeon).", "r²SCAN+rVV10 single point with electric field gradients on a coarser k-mesh as a check (10 atoms, 675 k-points): 1.7 min on 4 vCPUs (Intel Xeon).", "r²SCAN+rVV10 single point (10 atoms, 169 k-points): 1.7 min on 4 vCPUs (Intel Xeon).", "Together these used 24 vCPU-minutes."]}}